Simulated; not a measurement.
{"formula": "NaOH", "space_group": "P2_1/m", "property": "quasiparticle band gap", "method": {"name": "G₀W₀ from r²SCAN, without phonons or spin–orbit coupling", "program": "dft", "known_error": "In our tests on 11 crystals to which it gave over 7 eV, G₀W₀ from r²SCAN missed the measured band gap by 0.45 eV on average and by up to 0.9, and was too wide in all five oxides and too narrow in three of four fluorides."}, "notes": ["Excitons absorb light below this gap: by some tens of meV in a covalent semiconductor, by up to several tenths of an eV in an oxide, and by 1 to 4 eV where molecular ions or separate groups, such as NO₂⁻ or VO₄³⁻, hold them.", "The DFT code gives the quasiparticle levels, and our own scripts extrapolate them in plane waves and k-points and interpolate them onto a denser mesh of k-points.", "Coordinates of k are in the reciprocal axes of the conventional cell."], "caution": "Some of these results are doubtful; see the notes after them.", "values": {"band_gap_eV": 7.35, "gap_type": "direct, or nearly so", "valence_top_at": "Γ", "conduction_bottom_at": "Γ", "least_direct_gap_eV": 7.35, "numerical_error_eV": 0.07, "quasiparticle_weight_at_valence_top": 0.79, "quasiparticle_weight_at_conduction_bottom": 0.87, "gap_between_the_same_states_in_r²SCAN_eV": 4.3, "gap_between_the_same_states_with_bare_exchange_eV": 13.9}, "structure": {"cell": {"a": 3.328, "b": 3.47, "c": 5.14, "beta": 101.31}, "sites": [["Na", "2e", 0.1919, 0.25, 0.301], ["O", "2e", 0.2914, 0.25, 0.758], ["H", "2e", 0.5072, 0.25, 0.9131]], "relaxed_in": "r²SCAN+rVV10", "starting_structure": "a calculated one from the Materials Project"}, "ground_state": {"method": "r²SCAN+rVV10", "program": "dft", "energy_above_hull_meV_per_atom": 10, "band_gap_eV": 4.23, "magnetic_order": "none"}, "notes_on_the_results": {"notes": ["G₀W₀ starts from r²SCAN without rVV10, whose gap on this structure is 4.30 eV.", "Other k-points, in another valley or along a flat band, lie so near an edge in energy that whether the gap is direct is too close to tell. Taken at face value, the valence band is 0.02 eV lower at a point near k = (0.13, 0, −0.07) than at Γ.", "On 120 k-points, with the screening and the empty bands cut off at 100 eV, G₀W₀'s gap is an unconverged 6.75 eV. Extrapolating the mesh, from 48 and 120 points, changes that by −0.02 eV. Extrapolating the basis, by runs with harder PAW files and cutoffs of up to 400 eV on a coarser mesh, and by a remainder that is fitted to higher cutoffs in small cells, changes it by +0.62 eV. The numerical error is about ±0.07 eV, mostly from the basis.", "The remaining notes are on the crystal's structure and ground state.", "The crystal lies 10 meV per atom above another structure of this formula, one from the Materials Project in space group Pbcm."]}, "run_times": {"this_property": ["G₀W₀@r²SCAN quasiparticle energies with their ground state, 6 runs (6 atoms): from 6 s (8 k-points, 148 bands, 100 eV screening cutoff) to 43 s (8 k-points, 1,073 bands, 400 eV screening cutoff) on 4 vCPUs (Intel Xeon), summing to 2.0 min.", "r²SCAN+rVV10 single point with band energies (6 atoms, 168 k-points, bands at 47 k-points): 11 s on 4 vCPUs (Intel Xeon).", "Together these used 8.6 vCPU-minutes."]}}